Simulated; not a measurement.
{"material": "amorphous Nb₀.₇Zr₀.₃O₂.₃₅ on GaN", "family": "amorphous insulators on GaN and silicon carbide", "design": {"channel": "GaN", "host": "Nb", "guest": "Zr", "share": 0.3, "nitrogen": 0}, "what": "one cell of amorphous Nb₀.₇Zr₀.₃O₂.₃₅", "formula": "Nb20Zr9O68", "method": "Quenched from the melt with the learned potential PET-MAD, which also gave the vibrations, and relaxed with its cell in r²SCAN (our DFT code). The gap with vibrations is from one snapshot, so its difference from the gap at rest is noisy. A gap is at Γ. It passes over one filled level for every 20 anions, and up to as many empty ones that are spread over fewer than ten atoms. Our DFT code is version 0.2.0, and VASP is version 6.6.1, in our patched build r10. PET-MAD gives forces in two ways, as the gradient of its energy and by a quicker direct prediction, which needn't agree with it. This cell was quenched with the gradient, and the glasses in the method's own check against measurements with the direct forces. The optical permittivity is from r²SCAN in VASP.", "check_against_measurements": {"summary": "Barriers for holes were compared with 18 photoemission values from three groups, mostly of simple oxides on GaN. A change of insulator within one group's values was 0.63 eV off, against 1.03 eV for predicting no change, but among the metal oxides alone it was hardly better than predicting no change. Barriers for electrons failed the same check (1.6 eV off, no better than no change), and oxynitrides, the interface's own dipole and the other properties are unchecked.", "properties": {"barrier for holes": {"bar": "missed, with an error in a change of 0.63 eV, where 0.5 was allowed and predicting no change gives 1.03", "least_change_taken_as_resolved": "0.65 eV"}}, "failed": {"barrier for electrons": "an error in a change of 1.63 eV, against a bar of 0.50 and 1.60 for predicting no change"}}, "known_limit": "Against 12 measured cases on GaN and SiC, ten of this method's conduction edges were within about 0.8 eV, as often high as low. MgO's was about 3 eV too low, and that of an oxide of Al and Ti 1.5 eV too high. So a change in the barrier for electrons between insulators was no better than predicting none.", "caveats": ["By our own rule, a cell is partly crystallised if its cations' strongest Bragg peak is over half a perfect crystal's. Glassy ones have 0.15 to 0.4 of it, and some lie between.", "The hybrid's gaps of these glasses can miss those of real films by about 2 eV either way. Silica's is 9.9 eV against a measured 8.9 (Afanas'ev and Stesmans, 2000), and MgO's barriers on GaN are 2.3 eV for holes and 0.1 for electrons, against a measured 1.2 and 2.8 (Supardan and colleagues, 2019)."], "quench_ps": 14.7, "partly_crystallised": false, "density_g_cm3": 4.232, "optical_permittivity_zz": 4.233, "gap_ev": {"r2scan": 3.518, "hse06": 4.567, "dielectric_dependent_pbe0": 5.207, "dielectric_dependent_pbe0_with_vibrations": 4.876}, "cations": {"Nb": {"anions_around": 5.35, "median_bond_angstrom": 1.947}, "Zr": {"anions_around": 6.222, "median_bond_angstrom": 2.114}}, "largest_force_left_ev_angstrom": 0.032, "structure_from_learned_potential": {"lattice_angstrom": [[11.469, 0.0, 0.0], [0.0, 11.469, 0.0], [0.0, 0.0, 11.469]], "sites_fractional": [["Nb", 0.5871, 0.3383, 0.5272], ["O", 0.5157, 0.536, 0.2811], ["O", 0.8304, 0.2747, 0.7893], ["O", 0.6215, 0.5432, 0.0158], ["Nb", 0.1436, 0.7308, 0.6645], ["Zr", 0.0487, 0.7284, 0.3899], ["Zr", 0.0617, 0.6238, 0.96], ["Nb", 0.8663, 0.9332, 0.5867], ["O", 0.414, 0.9634, 0.3921], ["O", 0.347, 0.9061, 0.7677], ["O", 0.7355, 0.4307, 0.2071], ["Nb", 0.6282, 0.1233, 0.9802], ["O", 0.7525, 0.6043, 0.8133], ["O", 0.9649, 0.4939, 0.8526], ["O", 0.8653, 0.6061, 0.394], ["Zr", 0.6352, 0.6852, 0.9099], ["Nb", 0.5512, 0.0169, 0.4778], ["O", 0.1638, 0.0532, 0.3746], ["Nb", 0.3091, 0.1221, 0.0578], ["O", 0.9702, 0.9044, 0.0309], ["O", 0.9078, 0.0884, 0.5916], ["O", 0.4915, 0.3202, 0.3902], ["O", 0.4718, 0.1243, 0.0421], ["O", 0.5215, 0.1493, 0.5495], ["O", 0.5183, 0.8951, 0.5941], ["Nb", 0.1548, 0.3937, 0.1113], ["O", 0.6189, 0.2839, 0.9322], ["O", 0.7199, 0.2134, 0.1181], ["Zr", 0.8901, 0.2688, 0.6261], ["Nb", 0.6611, 0.3941, 0.0519], ["Nb", 0.9605, 0.4802, 0.4477], ["O", 0.8027, 0.0805, 0.9278], ["O", 0.5031, 0.8162, 0.9408], ["O", 0.6467, 0.0707, 0.3512], ["Nb", 0.9166, 0.9776, 0.891], ["Nb", 0.4356, 0.4019, 0.2577], ["O", 0.5043, 0.6425, 0.6002], ["Nb", 0.2069, 0.2073, 0.3382], ["O", 0.0385, 0.3299, 0.53], ["O", 0.8205, 0.923, 0.2195], ["Nb", 0.629, 0.7598, 0.5725], ["O", 0.2573, 0.9944, 0.5761], ["O", 0.1974, 0.7797, 0.5084], ["O", 0.7127, 0.9341, 0.5269], ["O", 0.9636, 0.8626, 0.4816], ["O", 0.4821, 0.579, 0.8334], ["Zr", 0.8856, 0.6063, 0.7114], ["O", 0.0168, 0.2797, 0.0229], ["O", 0.0128, 0.46, 0.1534], ["O", 0.2749, 0.4379, 0.2226], ["O", 0.3338, 0.1999, 0.2439], ["O", 0.2507, 0.2856, 0.4754], ["Zr", 0.1167, 0.8633, 0.1402], ["O", 0.6319, 0.7165, 0.42], ["Zr", 0.211, 0.0209, 0.7565], ["Nb", 0.2578, 0.9293, 0.4346], ["O", 0.6575, 0.4685, 0.4688], ["O", 0.9855, 0.7709, 0.2311], ["O", 0.2407, 0.1846, 0.698], ["O", 0.1112, 0.8808, 0.7084], ["O", 0.7504, 0.8058, 0.9818], ["O", 0.183, 0.8274, 0.3049], ["O", 0.1773, 0.4926, 0.9858], ["O", 0.8851, 0.1568, 0.248], ["O", 0.2798, 0.0647, 0.9127], ["Zr", 0.8922, 0.3211, 0.1771], ["O", 0.8686, 0.8992, 0.7509], ["Nb", 0.4156, 0.5485, 0.6985], ["Nb", 0.7505, 0.0687, 0.2215], ["O", 0.2456, 0.2686, 0.038], ["Nb", 0.8345, 0.78, 0.1209], ["O", 0.7872, 0.7289, 0.6099], ["Nb", 0.181, 0.3153, 0.6312], ["O", 0.6543, 0.0092, 0.096], ["O", 0.7277, 0.2626, 0.5614], ["O", 0.5092, 0.3508, 0.1282], ["Zr", 0.6951, 0.5722, 0.3243], ["O", 0.0917, 0.5543, 0.3858], ["O", 0.9207, 0.6599, 0.044], ["O", 0.0465, 0.3013, 0.7456], ["O", 0.218, 0.0084, 0.1351], ["O", 0.4993, 0.4046, 0.6472], ["O", 0.2811, 0.661, 0.7132], ["O", 0.0953, 0.2729, 0.2453], ["O", 0.8237, 0.3829, 0.0057], ["O", 0.8981, 0.372, 0.3521], ["Nb", 0.9465, 0.3375, 0.8852], ["O", 0.7277, 0.6917, 0.1974], ["O", 0.8793, 0.4621, 0.6069], ["Nb", 0.5017, 0.8978, 0.8058], ["O", 0.0239, 0.6491, 0.5775], ["O", 0.577, 0.04, 0.8401], ["O", 0.0327, 0.6885, 0.7963], ["O", 0.612, 0.7806, 0.754], ["O", 0.1651, 0.7461, 0.0314], ["O", 0.0439, 0.0577, 0.8413], ["O", 0.2681, 0.4404, 0.6767]]}, "structure_after_r2scan": {"lattice_angstrom": [[11.085, -0.378, -0.029], [-0.378, 11.529, -0.319], [-0.029, -0.319, 11.587]], "sites_fractional": [["Nb", 0.5921, 0.3315, 0.5223], ["O", 0.5154, 0.526, 0.3056], ["O", 0.8271, 0.2756, 0.7928], ["O", 0.6266, 0.5427, 0.0047], ["Nb", 0.1647, 0.7497, 0.6738], ["Zr", 0.0469, 0.7178, 0.3956], ["Zr", 0.0778, 0.6476, 0.967], ["Nb", 0.9002, 0.9183, 0.6095], ["O", 0.4288, 0.9548, 0.3986], ["O", 0.298, 0.8784, 0.7431], ["O", 0.7358, 0.4387, 0.2037], ["Nb", 0.6263, 0.1193, 0.9838], ["O", 0.7468, 0.6151, 0.8026], ["O", 0.9704, 0.5111, 0.8519], ["O", 0.8768, 0.605, 0.401], ["Zr", 0.6214, 0.6827, 0.9006], ["Nb", 0.5676, 0.0143, 0.4944], ["O", 0.1615, 0.0149, 0.3389], ["Nb", 0.3026, 0.136, 0.0345], ["O", 0.9654, 0.9096, 0.0477], ["O", 0.9266, 0.0816, 0.6144], ["O", 0.4887, 0.3092, 0.3927], ["O", 0.466, 0.1253, 0.0517], ["O", 0.5241, 0.1451, 0.5617], ["O", 0.5113, 0.8905, 0.6027], ["Nb", 0.1583, 0.4048, 0.1052], ["O", 0.6178, 0.2743, 0.9393], ["O", 0.7165, 0.2156, 0.1292], ["Zr", 0.8885, 0.2533, 0.6314], ["Nb", 0.6632, 0.4022, 0.0517], ["Nb", 0.9551, 0.4698, 0.4543], ["O", 0.7995, 0.0873, 0.9413], ["O", 0.466, 0.8024, 0.9194], ["O", 0.6588, 0.0698, 0.367], ["Nb", 0.9178, 0.9847, 0.9134], ["Nb", 0.4313, 0.3895, 0.2612], ["O", 0.5134, 0.6397, 0.5968], ["Nb", 0.1923, 0.1774, 0.3003], ["O", 0.0236, 0.319, 0.5229], ["O", 0.8029, 0.9197, 0.222], ["Nb", 0.6432, 0.7721, 0.5813], ["O", 0.2475, 0.0091, 0.5631], ["O", 0.2072, 0.7831, 0.5121], ["O", 0.7249, 0.9363, 0.554], ["O", 0.9676, 0.86, 0.4761], ["O", 0.4721, 0.5705, 0.8269], ["Zr", 0.8984, 0.6136, 0.7197], ["O", 0.0256, 0.2908, 0.0091], ["O", 0.0184, 0.4621, 0.1619], ["O", 0.2789, 0.444, 0.2236], ["O", 0.3366, 0.2129, 0.2335], ["O", 0.2225, 0.2412, 0.4512], ["Zr", 0.114, 0.8838, 0.1708], ["O", 0.6468, 0.7197, 0.4304], ["Zr", 0.1955, 0.03, 0.743], ["Nb", 0.2645, 0.9224, 0.4317], ["O", 0.675, 0.4599, 0.4694], ["O", 0.9784, 0.7782, 0.2424], ["O", 0.2376, 0.1931, 0.6942], ["O", 0.0718, 0.8997, 0.6791], ["O", 0.7315, 0.7989, 0.9966], ["O", 0.1943, 0.8037, 0.306], ["O", 0.1825, 0.5133, 0.9937], ["O", 0.895, 0.1459, 0.2278], ["O", 0.2959, 0.06, 0.8899], ["Zr", 0.8917, 0.3146, 0.1726], ["O", 0.8654, 0.9, 0.7813], ["Nb", 0.4196, 0.5414, 0.6826], ["Nb", 0.7436, 0.0654, 0.2233], ["O", 0.2592, 0.2849, 0.0221], ["Nb", 0.8294, 0.7763, 0.1262], ["O", 0.8063, 0.7459, 0.6207], ["Nb", 0.1772, 0.303, 0.6071], ["O", 0.6395, 0.0074, 0.0989], ["O", 0.7353, 0.2538, 0.5487], ["O", 0.5064, 0.3584, 0.1265], ["Zr", 0.6972, 0.5723, 0.333], ["O", 0.0956, 0.5449, 0.4054], ["O", 0.9243, 0.6668, 0.0407], ["O", 0.0499, 0.313, 0.7394], ["O", 0.1913, 0.0498, 0.1273], ["O", 0.509, 0.4006, 0.6433], ["O", 0.2825, 0.6475, 0.6997], ["O", 0.0929, 0.2696, 0.2258], ["O", 0.83, 0.3845, 0.0063], ["O", 0.8892, 0.3655, 0.3452], ["Nb", 0.9514, 0.3523, 0.8806], ["O", 0.7263, 0.6813, 0.2042], ["O", 0.8865, 0.4678, 0.6143], ["Nb", 0.4733, 0.8856, 0.794], ["O", 0.0321, 0.6651, 0.5912], ["O", 0.5556, 0.025, 0.8479], ["O", 0.0579, 0.7127, 0.8077], ["O", 0.6068, 0.7885, 0.7568], ["O", 0.1722, 0.7776, 0.0528], ["O", 0.0518, 0.0629, 0.8572], ["O", 0.2722, 0.4352, 0.6267]]}, "run_times": ["r²SCAN and HSE06 on the channel's crystal in our DFT code (4 atoms): 11 s on 16 vCPUs (Intel Xeon).", "melt and quench of the insulator on the channel with PET-MAD, 10 runs (281 atoms): 799 to 6,387 s each on 16 vCPUs (AMD EPYC, Intel Xeon).", "r²SCAN relaxation of the stack in our DFT code, 10 runs (371 atoms): 450 to 1,411 s each on 16 vCPUs (AMD EPYC, Intel Xeon).", "melt, quench and vibrations of the glass with PET-MAD, on its energy's gradient, 6 runs (97 atoms): 2,373 to 2,907 s each on 4 vCPUs (AMD EPYC, Intel Xeon).", "r²SCAN relaxation of the glass in our DFT code, 6 runs (97 atoms): 133 to 528 s each on 16 vCPUs (AMD EPYC, Intel Xeon).", "levels of the glass in our DFT code, once with HSE06 and twice with dielectric-dependent PBE0, 6 runs (97 atoms): 214 to 276 s each on 16 vCPUs (AMD EPYC)."]}